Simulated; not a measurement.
{"material": "amorphous Si₅₉B₃₂Al₉ oxynitride with 6% N", "family": "silicate glasses and oxynitrides", "design": {"base": "Si", "second": "B", "second_percent": 32, "third": "Al", "third_percent": 9, "fourth": null, "fourth_percent": 0, "nitrogen": 6}, "nominal_atomic_percent": {"Al": 3.28, "B": 11.67, "N": 3.81, "O": 59.73, "Si": 21.51}, "method": "The learned potential PET-MAD-S 1.6 cooled 6 melts of about 99 atoms (starting temperature 4100 to 4500 K) at 110 to 120 K/ps, with its pressure corrected to DFT's, to 45% of their starting temperature, and then to 300 K in a few ps. r²SCAN+rVV10 then relaxed each glass's atoms and volume at 0 K. Springs kept the hot anions from pairing. So fast a quench leaves more disorder than a real glass has, and the composition may really crystallise or unmix. VASP then calculated the cells in r²SCAN+rVV10 at one k-point, without spin. A cell counts as relaxed if no force is over 0.15 eV/Å. A learned potential proposes how the ions follow a strain or a field, and directions in which it slides are pinned. That can leave one cell's modulus a fifth too high. The moduli are Voigt's averages, an upper bound. Neighbours are counted within 1.32 times the cation's usual distance to its three nearest anions, and their means are over the cations. The mean bond length averages each kind of bond's median. The formation energy is from the elements' crystals and molecules, whose runs had their own cutoff and k-meshes, with no correction. The electrons' responses are plain r²SCAN's. The spectrum is of independent electrons on a finer mesh, with the empty bands raised by HSE06's shift. Tauc's line is fitted where α is 30,000 to 200,000 per cm, and no gap is given where it ends well below the cells' lowest transitions. The index is at 633 nm, from ε∞ in a finite field, with that spectrum's dispersion.", "check_against_measurements": {"summary": "Against measurements on dense films and bulk glasses of oxides and oxynitrides, this method's mean error, and its root-mean-square error in a change, were: density 1% low and 5% (45 cases); Young's modulus 18% low and 21% (29 cases); index 1% high and 3% (34 cases); dielectric constant κ 3% low and 37% (76 cases); Tauc gap 13% low and 23% (31 cases, and 1 with no value). Over amorphous materials of all sorts, they were 1% high and 2% for 50 bond lengths, and 1% high and 13% for 53 coordination numbers. No formation energy or thermal conductivity was compared.", "properties": {"density": {"bar": "met", "least_change_taken_as_resolved": "12%"}, "Young's modulus": {"bar": "missed, with an error in a change of 21% (23% among films), against a bar of 11% and 64% for predicting no change", "least_change_taken_as_resolved": "26%"}, "refractive index": {"bar": "missed, with an error in a change of 4.1% among films, against a bar of 3.5% and 19% for predicting no change", "least_change_taken_as_resolved": "7%"}, "dielectric constant κ": {"bar": "missed, with an error in a change of 37% (45% among films), against a bar of 15% and 90% for predicting no change", "least_change_taken_as_resolved": "57%"}, "Tauc gap": {"bar": "missed, with an error in a change of 23%, against a bar of 9% and 39% for predicting no change", "least_change_taken_as_resolved": "26%"}, "mean bond length": {"bar": "missed, with an error in a change of 2.7% among films, against a bar of 2% and 22% for predicting no change", "least_change_taken_as_resolved": "4%"}, "mean coordination number": {"bar": "missed, with an error in a change of 13% (15% among films), against a bar of 10% and 69% for predicting no change", "least_change_taken_as_resolved": "17%"}}}, "caution": "Some of these results are doubtful; see the notes after them.", "density_g_per_cm3": {"mean": 2.163, "standard_error": 0.02, "cells": 6}, "youngs_modulus_gpa": {"mean": 60.7, "standard_error": 2.664, "cells": 6}, "refractive_index": {"mean": 1.5, "standard_error": 0.006, "cells": 4}, "static_dielectric_constant": {"mean": 4.056, "standard_error": 0.062, "cells": 4}, "tauc_gap_ev": {"mean": 6.643, "standard_error": 0.181, "cells": 4}, "mean_coordination": {"mean": 3.653, "standard_error": 0.01, "cells": 6}, "mean_bond_length_angstrom": {"mean": 1.575, "standard_error": 0.003, "cells": 6}, "formation_energy_ev_per_atom": {"mean": -2.703, "standard_error": 0.007, "cells": 6}, "reuss_lower_bound_on_youngs_modulus_gpa": 53.263, "neighbours": {"Al": {"N": {"number": 0.4, "median_distance_angstrom": 1.854}, "O": {"number": 3.6, "median_distance_angstrom": 1.737}}, "B": {"N": {"number": 0.391, "median_distance_angstrom": 1.438}, "O": {"number": 2.507, "median_distance_angstrom": 1.367}}, "N": {"Al": {"number": 0.348, "median_distance_angstrom": 1.854}, "B": {"number": 1.174, "median_distance_angstrom": 1.438}, "Si": {"number": 1.261, "median_distance_angstrom": 1.718}}, "O": {"Al": {"number": 0.204, "median_distance_angstrom": 1.737}, "B": {"number": 0.49, "median_distance_angstrom": 1.367}, "Si": {"number": 1.36, "median_distance_angstrom": 1.62}}, "Si": {"N": {"number": 0.228, "median_distance_angstrom": 1.718}, "O": {"number": 3.78, "median_distance_angstrom": 1.62}}}, "spectrum": {"note": "Near and below the gap it includes the defect states that so fast a quench leaves.", "photon_energy_ev": [5.6, 6.1, 6.6, 7.1, 7.6, 8.1, 8.6, 9.1, 9.6], "epsilon_2": [0.0, 0.01, 0.012, 0.077, 0.164, 0.367, 0.456, 0.824, 1.183]}, "notes_on_the_results": {"known_limit": "Over the 6 cells of amorphous Si₅₉B₃₂Al₉ oxynitride with 6% N, 7 of the 69 B atoms have only two neighbours. The learned potential's fast quench often leaves such atoms, so boron's coordination here, and the properties that depend on it, needn't be a real glass's.", "remarks": ["HSE06's highest filled and lowest empty levels at Γ, which may be a defect's, lie 6.24, 5.98, 5.32, 5.38 eV apart in the cells. It puts the six levels on each side of the gap 1.05 eV further apart, on average, than r²SCAN does.", "Tauc's line is fitted to the cells' mean r²SCAN spectrum of independent electrons, raised by that much, where α is 30,000 to 200,000 cm⁻¹. α first reaches 10,000 cm⁻¹ at 7.05 eV and 100,000 cm⁻¹ at 8.55 eV.", "The cells' own indices are 1.505, 1.487, 1.511, 1.495, and those cells' mean density is 2.176 g/cm³."]}, "run_times": ["melt and quench on the learned potential PET-MAD-S 1.6 (with VASP's single points, to correct its pressure), 6 runs (96 to 101 atoms): 6,522 to 7,280 s each on 4 vCPUs (AMD EPYC).", "r²SCAN+rVV10 relaxation in VASP, 6 runs (96 to 101 atoms): 313 to 980 s each on 16 vCPUs (AMD EPYC, Intel Xeon).", "r²SCAN response to a field in VASP, 4 runs (96 to 101 atoms): 774 to 1,510 s each on 16 vCPUs (AMD EPYC, Intel Xeon).", "r²SCAN response to a field in VASP (again, by damped steps, as the Born charges had missed their sum rule), 2 runs (96 to 99 atoms): 952 to 3,170 s each on 16 vCPUs (AMD EPYC, Intel Xeon).", "r²SCAN+rVV10 force constants in VASP, 4 runs (96 to 101 atoms): 560 to 815 s each on 16 vCPUs (AMD EPYC).", "r²SCAN+rVV10 elastic constants in VASP, 6 runs (96 to 101 atoms): 659 to 954 s each on 16 vCPUs (AMD EPYC, Intel Xeon).", "HSE06 levels in VASP, 4 runs (96 to 101 atoms): 88 to 430 s each on 16 vCPUs (AMD EPYC, Intel Xeon).", "r²SCAN optical spectrum in VASP, 4 runs (96 to 101 atoms): 338 to 856 s each on 16 vCPUs (AMD EPYC, Intel Xeon)."]}